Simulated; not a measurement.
{"formula": "Al2TiO5", "space_group": "Cmc2_1", "property": "Seebeck coefficient against doping and temperature", "of": {"carriers": "holes"}, "method": {"name": "Boltzmann equation at a constant relaxation time, on r²SCAN's bands with spin–orbit coupling", "program": "The DFT code and BoltzTraP2 26.3.1", "known_error": "In our only tests with gaps over 1 eV in r²SCAN, on three oxides and TiCoSb, whose gaps reach 2.2 eV, it fell short of all 14 measured coefficients, typically by a third. Our checks add no k-points between the lines that a note describes, so a value can occasionally be off by several times what they show, above all where many bands cross near an edge, as in a supercell."}, "notes": ["Each mass is that of one parabolic band with as many holes and the same conductivity or Seebeck coefficient.", "The values without an axis are for grains of all orientations side by side.", "While one sign of carrier conducts, the coefficient depends on how the relaxation time changes with energy, and not on its length. The second set of values has scattering in proportion to the density of states, which in doped crystals missed measurements by more, nearly always falling short, and sometimes had the wrong sign.", "Doping only moves the Fermi level in the static crystal's bands, which is crude at 10²¹ per cm³. Phonon drag and polarons are left out, and whether the crystal can be so doped or so heated isn't calculated.", "The remaining notes are on the crystal's structure and ground state.", "In a wide-gap oxide of Ti, V, Nb, Ta, Mo or W, the gap in r²SCAN is typically 0 to 15% below the measured edge of absorption, by our tests."], "caution": "Some of these results are doubtful; see the notes after them.", "values": {"net_doping_per_cm3": [1e+18, 1e+19, 1e+20, 1e+21], "seebeck_coefficient_microvolt_per_K": {"300 K": [723, 525, 332, 168], "600 K": [830, 631, 434, 242], "900 K": [876, 677, 479, 283]}, "seebeck_coefficient_with_scattering_by_density_of_states_microvolt_per_K": {"300 K": [624, 426, 232, 76], "600 K": [750, 552, 356, 174], "900 K": [818, 620, 422, 232]}, "seebeck_coefficient_by_axis_microvolt_per_K": {"a": {"300 K": [802, 604, 407, 213], "600 K": [866, 668, 469, 271], "900 K": [899, 701, 502, 304]}, "b": {"300 K": [727, 530, 337, 178], "600 K": [839, 641, 443, 251], "900 K": [883, 685, 487, 290]}, "c": {"300 K": [701, 503, 309, 143], "600 K": [805, 606, 409, 218], "900 K": [854, 656, 458, 262]}}, "conductivity_over_relaxation_time_1e18_per_ohm_m_s": {"300 K": [0.011, 0.11, 1.1, 9.0], "600 K": [0.0076, 0.076, 0.75, 7.1], "900 K": [0.0062, 0.062, 0.61, 5.9]}, "conductivity_over_relaxation_time_by_axis_1e18_per_ohm_m_s": {"a": {"300 K": [0.0045, 0.045, 0.46, 5.2], "600 K": [0.0049, 0.049, 0.49, 4.9], "900 K": [0.0046, 0.046, 0.46, 4.5]}, "b": {"300 K": [0.01, 0.1, 1.0, 8.8], "600 K": [0.0078, 0.078, 0.77, 7.4], "900 K": [0.0066, 0.065, 0.65, 6.4]}, "c": {"300 K": [0.018, 0.18, 1.7, 13], "600 K": [0.01, 0.1, 1.0, 9.0], "900 K": [0.0073, 0.073, 0.73, 6.9]}}, "fermi_level_below_the_valence_band_top_eV": {"300 K": [-0.15, -0.09, -0.03, 0.04], "600 K": [-0.37, -0.25, -0.13, -0.01], "900 K": [-0.62, -0.44, -0.26, -0.07]}, "conductivity_mass_in_electron_masses": {"300 K": [2.6, 2.6, 2.7, 3.1], "600 K": [3.7, 3.7, 3.7, 4.0], "900 K": [4.6, 4.6, 4.6, 4.8]}, "seebeck_mass_in_electron_masses": {"300 K": [5.9, 5.9, 6.1, 7.2], "600 K": [6.8, 6.8, 6.8, 6.8], "900 K": [6.4, 6.4, 6.4, 6.4]}, "highest_power_factor_over_relaxation_time_1e10_W_per_m_K2_s": {"300 K": 25, "600 K": 42, "900 K": 47}, "doping_at_that_power_factor_per_cm3": {"300 K": 1e+21, "600 K": 1e+21, "900 K": 1e+21}, "seebeck_coefficient_at_that_power_factor_microvolt_per_K": {"300 K": 168, "600 K": 242, "900 K": 283}, "gap_of_these_bands_eV": 3.73}, "structure": {"cell": {"a": 3.624, "b": 9.445, "c": 9.525}, "sites": [["Al", "4a", 0, 0.1422, 0], ["Al", "4a", 0, 0.1901, 0.3234], ["Ti", "4a", 0, 0.1263, 0.6311], ["O", "4a", 0, 0.0438, 0.449], ["O", "4a", 0, 0.0595, 0.1808], ["O", "4a", 0, 0.2465, 0.8238], ["O", "4a", 0, 0.307, 0.4955], ["O", "4a", 0, 0.3181, 0.1502]], "relaxed_in": "r²SCAN", "starting_structure": "a calculated one from the Alexandria database"}, "ground_state": {"method": "r²SCAN", "program": "dft", "energy_above_hull_meV_per_atom": 34, "magnetic_order": "none"}, "notes_on_the_results": {"notes": ["The bands have a gap of 3.73 eV, against a gap of 3.73 eV without spin–orbit coupling.", "Within 0.3 eV of their top, the valence bands have maxima at Γ (one valley), at a point near k = (0.3, 0, 0) (2 valleys, 0.06 eV lower), at a point near k = (0.42, 0.01, 0.5) (2 valleys, 0.10 eV lower), at a point near k = (0.09, 0, 0) (2 valleys, 0.21 eV lower) and further off at other points. Here k is in the reciprocal axes of the conventional cell. Valleys with a barrier of under 15 meV between them count as one. Where two bands cross, the interpolation can make the crossing look like a valley.", "The sums count the calculated bands' states within 1.2 eV of the band edges, with BoltzTraP2's limit on the Fermi function's argument (fd._FD_XMAX) set to 60. For the second set, our script finds the mean squared velocity at each energy in bins of 0.005 meV, on up to eight randomly shifted k-meshes.", "BoltzTraP2 interpolated the bands from 586 k-points that symmetry leaves distinct, and misses further points near the edges by about 1 meV. The crystal's lattice planes lie up to 9.5 Å apart, so each k-point near a band edge was put on a line of 12 across the zone, at right angles to those planes. As a check, the sums were repeated with lines of half as many, and with a Fourier series that is smoother from one line to the next, each time with other random shifts. That changes the given tables of Seebeck coefficients and conductivities by 2% or less, with a coefficient's size taken as at least 86 μV/K and at most 500.", "The highest power factor is sought among the dopings of 10¹⁷ to 10²¹ per cm³ that give the coefficient the carriers' own sign, and leave the Fermi level within 0.5 eV of the gap. At 300, 600 and 900 K it is still rising at one of those limits.", "The remaining notes are on the crystal's structure and ground state.", "Another structure of this formula, one from the Materials Project in space group Cmcm, lies 12 meV per atom below the crystal."]}, "run_times": {"this_property": ["r²SCAN+SOC single point with band energies, 3 runs (16 atoms, 80 k-points): from 29 s (bands at 56 k-points) to 68 s (bands at 162 k-points) on 16 vCPUs (Intel Xeon), summing to 2.3 min.", "r²SCAN+SOC single point with band energies, 2 runs (16 atoms, 80 k-points, bands at 195 k-points): 98 s to 1.7 min each on 16 vCPUs (Intel Xeon).", "BoltzTraP2, band interpolation and Boltzmann transport, 3 runs (16 atoms, 32 bands): from 60 s (586 irreducible k-points) to 80 s (349 irreducible k-points) on 4 vCPUs (Intel Xeon), summing to 3.5 min.", "BoltzTraP2, band interpolation and search for valleys (16 atoms, 32 bands, 202 irreducible k-points): 5 s on 4 vCPUs (AMD EPYC).", "Together these used 1.7 vCPU-hours."]}}